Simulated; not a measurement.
{"formula": "Ga3AlO6", "space_group": "P-1", "property": "point defect", "of": {"defect": "O vacancy", "site": ["O", "2i", 0.2335, 0.3286, 0.3884]}, "method": {"name": "HSE06 supercell at one k-point, with the atoms held where r²SCAN left them after a search in PBEsol, and corrected for its size", "program": "VASP 6.6.1, with our DFT code for the band gap and the permittivities, and pydefect 0.10.1 for the correction", "known_error": "Seven anion vacancies' levels were 0.5 eV from measured ones on average."}, "notes": ["Charges from +2 to 0 were calculated, in a supercell of 100 atoms whose images lie 10.4 Å apart. There, at one mean-value k-point, away from Γ, VASP relaxed ten defect structures with PBEsol, and then, with r²SCAN, the best at each charge that the defect held. A relaxation stops, often at its first step in the second functional, once it is predicted to gain under 4 meV more in the first or 8 meV in the second, and that gain is counted. One that runs out of steps may have up to 50 meV left. The size correction (after Kumagai and Oba) uses a static permittivity of 9.2 to 11.9 by axis. Of three sites it is on the one that is lowest at a charge of +2, by 0.39 and 0.76 eV in PBEsol. Its other charges were started only there, and on another site its levels may differ. Of the six sites that O has, only three were calculated.", "Only the nearest neighbours are listed, so longer bonds may be left out.", "The remaining notes are on the crystal's structure and ground state.", "The gap in r²SCAN is typically 20 to 30% too narrow, by our tests."], "caution": "Some of these results are doubtful; see the notes after them.", "structure": {"cell": {"a": 6.001, "b": 6.244, "c": 6.498, "alpha": 71.31, "beta": 62.51, "gamma": 76.06}, "sites": [["Ga", "2i", 0.0764, 0.3186, 0.1892], ["Ga", "2i", 0.1054, 0.1787, 0.7049], ["Ga", "2i", 0.401, 0.8149, 0.2957], ["Al", "2i", 0.4206, 0.6808, 0.8207], ["O", "2i", 0.0618, 0.6551, 0.0613], ["O", "2i", 0.1294, 0.9929, 0.248], ["O", "2i", 0.2335, 0.3286, 0.3884], ["O", "2i", 0.2851, 0.6709, 0.6145], ["O", "2i", 0.3706, 0.998, 0.7633], ["O", "2i", 0.4497, 0.352, 0.9365]], "relaxed_in": "r²SCAN", "starting_structure": "an ordered model of a disordered alloy, made by putting other elements into a structure from the Materials Project or the Crystallography Open Database and relaxing it with the learned potential PET-OMat"}, "values": {"host_band_gap_eV": 4.63, "stable_charges": [2, 0], "further_charges_may_be_stable": true, "transition_levels": [{"charges": "+2/0", "above_valence_band_eV": 2.87, "below_conduction_band_eV": 1.76}]}, "ground_state": {"method": "r²SCAN", "program": "our DFT code", "energy_above_hull_meV_per_atom": 3, "magnetic_order": "none"}, "notes_on_the_results": {"notes": ["VASP then ran HSE06 on three of the defect's structures and on the perfect cell, with the atoms held. Those are the states that were stable in r²SCAN or might become so, and the hybrid hasn't tested any other charge. The valence-band top is the perfect cell's highest level, moved by r²SCAN's step from its k-point to the true top, and the gap of 4.6 eV is HSE06's by our DFT code.", "As the Fermi level rises through the gap, the defect's charge seems to go from +2 to 0. (+2/0) lies 2.87 eV above the valence-band top and 1.76 eV below the conduction-band bottom. It takes more than one electron at once (negative U), and there the charge +1 lies 0.27 eV higher. No negative state was found to be stable in the gap.", "Counting from the valence-band top, the study from r²SCAN's energies, in the same gap, has (+2/0) at 2.79 eV.", "At a charge of +2, one Ga atom nearby moves 1.2 Å away from the site, and then has 3 O at 1.83 Å. At a charge of 0, its 2 nearest Ga (at first 1.83 to 1.94 Å away) move about 0.25 Å inwards, and its nearest Al (at first 1.88 Å away) moves about 0.2 Å outwards.", "No run was made at a negative charge, since the search stops where PBEsol shows no level of the defect's own for more electrons, so such a state isn't ruled out.", "The study in r²SCAN has these doubts, which the hybrid hasn't tested. A separate search, for the crystal's neutral vacancies, which our DFT code relaxed from a learned potential's guesses, found this defect lower, with a formation energy at the valence-band top of 0.94 eV at a charge of 0, though perhaps on another site. So a stable charge or a level may be missing or wrong here.", "HSE06 often makes so wide a gap too narrow, by a few tenths of an eV or, in the widest, by over 2 eV, so levels may lie further from one edge or both than is given, and one just inside the true gap may be missed."]}, "run_times": {"this_property": ["Our DFT code, r²SCAN single point (20 atoms, 48 k-points): 13 s on 4 vCPUs (AMD EPYC).", "Our DFT code, HSE06 single point with band energies (20 atoms, 3×3×3 k-mesh, bands at 2 k-points): 47 s on 16 vCPUs (AMD EPYC).", "Our DFT code, r²SCAN single point with band energies (20 atoms, 100 k-points, bands at 4 k-points): 10 s on 16 vCPUs (AMD EPYC).", "Our DFT code, r²SCAN DFPT Γ-point phonons, permittivity and Born charges with their ground state (20 atoms, 48 k-points, further k-points of its own for the field's response): 53 s on 16 vCPUs (AMD EPYC).", "pydefect, finite-size charge corrections, 10 runs: 2 to 4 s each on 4 vCPUs, summing to 24 s.", "Its runs, timed or not, include those on the perfect crystal, and the semilocal search for the defect's structures."]}}